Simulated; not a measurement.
{"formula": "CuMgAuO4", "space_group": "Imma", "property": "relaxed structure and formation energy", "method": {"name": "r²SCAN", "program": "our DFT code", "known_error": "On oxides and halides in our tests, it missed measured formation enthalpies by 0.07 eV per atom and volumes by 1% on average. Its competing phases and elements may have used any of our builds. Put on one zero, their energies agreed within 0.13 meV per atom in nine of ten, but about one magnetic run in fifty ended in another state."}, "notes": ["A learned potential took the relaxation's first steps, and DFT finished it. No distortion of lower symmetry was looked for, except any that an order of spins or orbitals brings, so the crystal may be unstable against one.", "The values with spin–orbit coupling rest on a further run, with no atom moved. All the others leave it out. In our tests on six compounds, our DFT code and VASP differed by 0.01 eV per atom on average in the coupling's effect on the formation energy.", "The hull is built from a list of measured and predicted phases of these elements, in the same method. Most of those were relaxed by a learned potential and then loosely by DFT, which in a few left the potential's cell as it was.", "In our tests the cohesive energies of 22 transition metals missed by 0.4 eV per atom on average, and a compound carries its elements' errors in proportion.", "A label such as O1 counts that element's sites, in the structure's order.", "The formation energy is relative to fcc Cu, hcp Mg, fcc Au and O₂ molecules.", "Our list of phases has no other structure of this formula, so none was compared.", "r²SCAN binds monovalent Cu in oxides too weakly against divalent Cu and the metal, by about 0.1 eV for each Cu atom in our test against measurement. So it makes Cu₂O unstable against CuO and Cu, though the real one is stable.", "r²SCAN puts Cu's and Ag's filled d levels too high, so such a compound's gap is typically 0.8 to 1.5 eV too narrow, and can close."], "caution": "Some of these results are doubtful; see the notes after them.", "values": {"formation_energy_eV_per_atom": -1.042, "energy_above_hull_meV_per_atom": 93, "cohesive_energy_eV_per_atom": 3.96, "band_gap_eV": 0.19, "gap_is_direct": false, "least_direct_gap_eV": 0.57, "density_g_per_cm3": 6.21, "volume_Å3_per_atom": 13.33, "magnetic_order": "none", "formation_energy_with_spin_orbit_eV_per_atom": -1.057, "band_gap_with_spin_orbit_eV": 0.14, "least_direct_gap_with_spin_orbit_eV": 0.53, "dimensions_of_bonding": 3, "is_polar": false, "nearest_neighbours_Å": {"Cu–O": 1.83, "Mg–O": 1.94, "Au–O": 1.98}, "neighbours": {"Cu": "4 O at 1.83 Å [CuO₄ square, angles 83 to 97°]", "Mg": "4 O (2 at 1.94 and 2 at 2.00 Å) [MgO₄ tetrahedron, angles 95 to 114°]", "Au": "4 O at 1.98 Å [AuO₄ square, angles 82 to 98°]", "O1": "2 Cu at 1.83 Å and 1 Mg at 2.00 Å", "O2": "1 Mg at 1.94 Å and 2 Au at 1.98 Å"}, "shortest_distances_of_other_pairs_Å": {"Cu–Cu": 2.73, "Au–Au": 2.89, "Cu–Mg": 3.44, "Mg–Au": 3.52, "Cu–Au": 3.56, "Mg–Mg": 3.71}, "lowest_mixture_of_other_formulas": [{"formula": "MgAu2O4", "space_group": "P2_1/c", "share_of_atoms": 0.5, "formation_energy_eV_per_atom": -0.974, "structure_is_from": "our own calculations"}, {"formula": "Cu3O4", "space_group": "P2_1/c", "share_of_atoms": 0.333, "formation_energy_eV_per_atom": -0.668, "structure_is_by_analogy": true}, {"formula": "MgO", "space_group": "Fm-3m", "share_of_atoms": 0.143, "formation_energy_eV_per_atom": -2.973, "structure_is_from": "the Materials Project"}, {"formula": "O2", "space_group": "C2/m", "share_of_atoms": 0.024, "formation_energy_eV_per_atom": -0.028, "structure_is_from": "the Materials Project"}], "energy_above_that_mixture_meV_per_atom": 93}, "structure": {"cell": {"a": 5.453, "b": 5.789, "c": 11.821}, "sites": [["Cu", "4c", 0.25, 0.25, 0.25], ["Mg", "4e", 0, 0.25, 0.6434], ["Au", "4a", 0, 0, 0], ["O", "8h", 0, 0.0401, 0.2646], ["O", "8i", 0.2376, 0.25, 0.9671]], "relaxed_in": "r²SCAN", "before_relaxation": {"source": "a calculated one from the Alexandria database", "space_group": "Imma", "cell": {"a": 5.512, "b": 5.825, "c": 12.349}, "sites": [["Cu", "4c", 0.25, 0.25, 0.25], ["Mg", "4e", 0, 0.25, 0.6442], ["Au", "4a", 0, 0, 0], ["O", "8h", 0, 0.0376, 0.2646], ["O", "8i", 0.2384, 0.25, 0.9642]]}}, "notes_on_the_results": {"notes": ["With a gap as narrow as this crystal's, r²SCAN can put the wrong valley lowest, as it does in Ge.", "In a separate calculation of its elastic constants at 0 K, a strain lowered the structure's energy, so it came out mechanically unstable. These values are for it undistorted.", "Through its 4 O, Cu shares edges with 2 Cu, and corners with 4 Mg. Through its 4 O, Mg shares corners with 4 Cu and 4 Au. Through its 4 O, Au shares edges with 2 Au, and corners with 4 Mg.", "No lower state came from starting with parallel or opposed spins.", "The band gap is indirect, from the zone-boundary point k = (0.5, 0, 0.5) to a point near k = (0.42, 0.5, 0.5). The least direct gap lies at a point near k = (0.53, 0, 0.11). Here k is in the reciprocal axes of the conventional cell."]}, "run_times": {"relaxation_and_ground_state": ["The learned potential PET-MAD, first guess at the structure, which DFT may not use (14 atoms): 14 s on 4 vCPUs (AMD EPYC).", "Our DFT code, r²SCAN single point, 7 runs (14 atoms): from 9 s (75 k-points, light settings) to 19 s (256 k-points) on 4 vCPUs (AMD EPYC), summing to 94 s.", "Our DFT code, r²SCAN relaxation (14 atoms, 96 k-points, 7 steps): 10 s on 16 vCPUs (AMD EPYC).", "Our DFT code, r²SCAN single point with band energies (14 atoms, 128 k-points, bands at 116 k-points): 11 s on 16 vCPUs (AMD EPYC).", "Our DFT code, r²SCAN single point with band energies, 2 runs (14 atoms, 128 k-points): 13 s (bands at 11 k-points) and 14 s (bands at 24 k-points) on 4 vCPUs (AMD EPYC).", "Our DFT code, r²SCAN+SOC single point with band energies (14 atoms, 75 k-points, bands at 13 k-points): 12 s on 16 vCPUs (AMD EPYC).", "Together these used 18 vCPU-minutes."]}}